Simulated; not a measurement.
{"formula": "Ir2PdSn4", "space_group": "R-3m", "property": "orbital make-up of the electronic states", "method": {"name": "r²SCAN, with Löwdin's projections of the states", "program": "our DFT code", "known_error": "In our tests on 61 crystals, our DFT code and VASP agreed within 0.05 eV on a centre and 1 point on a share nine times in ten, but another choice of orbitals often changes a share by 10 to 60% of itself, and typically moves a centre by 0.1 eV, or by 0.3 for an early metal's d and 0.7 for a metal's p."}, "notes": ["Our DFT code projects the states on free atoms' orbitals, made orthogonal by Löwdin's method, and our own script averages over energy, so counts and shares are approximate.", "A shell's centre is the mean energy of the middle 80% of its filled states, over all its element's atoms, and its marks are the means around their 10% and 90% points. Its count includes its share of the bonds, so a formally empty shell has one too.", "Energies are from the Fermi level, and states are counted down to −12 eV, or −17 for Sn 5s and Sn 5p. A shell may have gaps between its marks, so its centre is a mean and needn't be a level. Weight in a distant band can pull a mark far out, and the centre too.", "Densities of states are of both spins, and are converged to about 5%, except beside narrow peaks and in dips. Those at the Fermi level are averaged over about 0.1 eV, so beside a steep edge they take in its tail.", "The rest of the states lies in shells that aren't named, such as most elements' outer s, or in no orbital, as between the atoms. Most metals' empty p shells aren't projected on, so their neighbours' counts and shares take in part of that weight.", "These states are calculated without spin–orbit coupling, which would split Ir 5d and Sn 5p."], "values": {"filled_shells": {"Ir 5d": {"electrons_per_atom": 8.2, "centre_eV": -2.73, "lower_mark_eV": -5.0, "upper_mark_eV": -1.2}, "Pd 4d": {"electrons_per_atom": 9.3, "centre_eV": -3.31, "lower_mark_eV": -4.8, "upper_mark_eV": -1.7}, "Sn 5s": {"electrons_per_atom": 1.4, "centre_eV": -7.65, "lower_mark_eV": -10.1, "upper_mark_eV": -2.6}, "Sn 5p": {"electrons_per_atom": 2.5, "centre_eV": -3.64, "lower_mark_eV": -7.7, "upper_mark_eV": -0.7}}, "states_at_the_fermi_level_per_eV_per_atom": 0.4, "mean_states_per_eV_per_atom_in_ranges_from_the_fermi_level": {"−1.5 to 0 eV": 0.53, "−0.3 to 0 eV": 0.44, "0 to 0.3 eV": 0.37, "0 to 1.5 eV": 0.34}, "shares_at_the_fermi_level_percent": {"Sn 5p": 44, "Ir 5d": 33, "Sn 5s": 8, "Pd 4d": 8, "the rest": 6}, "states_at_the_fermi_level_per_eV_per_atom_of_its_element": {"Ir 5d": 0.45, "Pd 4d": 0.23, "Sn 5s": 0.058, "Sn 5p": 0.3}}, "structure": {"cell": {"a": 4.204, "c": 28.242}, "sites": [["Ir", "6c", 0, 0, 0.0982], ["Pd", "3a", 0, 0, 0], ["Sn", "6c", 0, 0, 0.1984], ["Sn", "6c", 0, 0, 0.3826]], "relaxed_in": "r²SCAN", "starting_structure": "a calculated one from the Alexandria database"}, "ground_state": {"method": "r²SCAN", "program": "our DFT code", "energy_above_hull_meV_per_atom": 33, "magnetic_order": "none"}, "notes_on_the_results": {"notes": ["Within 1.5 eV of the Fermi level the density of states, per eV and atom and averaged over about 0.1 eV, is highest (0.94) at the lower end of that range. Within 1.5 eV of the Fermi level it is lowest (0.30) at the upper end of that range."]}, "run_times": {"this_property": ["Our DFT code, r²SCAN single point with density of states (7 atoms, 10×10×10 k-mesh, 18×18×18 k-mesh for the density of states): 44 s on 16 vCPUs (Intel Xeon)."]}}